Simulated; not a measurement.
{"formula": "CrN", "space_group": "Immm", "property": "refractive index and optical absorption", "method": {"name": "r²SCAN by independent particles, moved to HSE06's gap, without excitons, local fields, phonons or spin–orbit coupling", "program": "dft", "known_error": "We have no test on magnets, and in our tests on 54 other crystals with direct gaps over 1.2 eV, it missed the refractive index measured below the gap by 3% on average."}, "notes": ["HSE06 can open a false gap in a magnetic chalcogenide, pnictide or intermetallic compound of V, Cr, Fe, Co or Ni that is really a metal, or make a real gap far too wide: in one of our tests three times the measured one.", "The onsets share the error of HSE06's gap. In our tests on 44 magnetic insulators of 3d metals, HSE06 missed the measured gap, mostly an edge of absorption, by 0.7 eV on average, and was usually too wide.", "The remaining notes are on the crystal's structure and ground state.", "r²SCAN can choose the wrong magnetic order, or give one to a crystal that really has none."], "caution": "Some of these results are doubtful; see the notes after them.", "values": {"refractive_index_at_long_wavelengths": 3.62, "electronic_permittivity": 13.1, "refractive_index_at_589_nm": 4.79, "refractive_index_at_589_nm_by_polarisation": {"along a": 4.77, "along b": 5.33, "along c": 4.24}, "abbe_number": null, "onset_of_direct_absorption_at_1_per_μm_eV": 1.91, "onset_above_band_gap_eV": 0.44, "onset_of_direct_absorption_at_10_per_μm_eV": 2.11, "direct_absorption_at_589_nm_per_μm": 9.5, "efficiency_of_an_ideal_solar_cell_0.5_μm_thick_by_direct_absorption_percent": 17.9}, "measured": ["The measured electronic permittivity is 15, at room temperature, by far-infrared ellipsometry, on a film (Dinh et al., arXiv:2511.22484, 2025).", "Measured on CrN (Fm-3m): electronic permittivity 15 (film, 300 K, far-infrared ellipsometry).", "Measured on CrN (Fm-3m): refractive index 1.6 (film, at 248 nm).", "Measured on CrN (carlsbergite, Fm-3m): refractive index 2.439 (film, at 800 nm, spectroscopic ellipsometry).", "Measured on CrN (Fm-3m): refractive index 1.292 (film, at 193 nm).", "Measured on CrN (Fm-3m): refractive index 2.466 (film, at 564 nm)."], "structure": {"cell": {"a": 2.881, "b": 2.978, "c": 4.138}, "sites": [["Cr", "2a", 0, 0, 0], ["N", "2c", 0.5, 0.5, 0]], "relaxed_in": "r²SCAN", "starting_structure": "a calculated one from the Materials Project"}, "ground_state": {"method": "r²SCAN", "program": "dft", "energy_above_hull_meV_per_atom": 0, "magnetic_order": "antiferromagnetic"}, "notes_on_the_results": {"notes": ["Every transition is moved up by 1.23 eV, which makes the least direct gap 1.87 eV, as in HSE06. The band gap in HSE06 is 1.47 eV, and without phonons nothing is absorbed between the two.", "The transition across r²SCAN's least direct gap is weak: its Kane energy 2|p|²/m is 0.48 eV, as a mean over polarisations (0.00 along a, 0.00 along b and 1.4 along c). The first transition at that point whose mean Kane energy is 1 eV or more lies 0.60 eV higher.", "Some polarisation reaches 1 per μm at 1.87 eV, and at 2.07 eV all of them do, a spread of 0.19 eV. By axis, it is first reached at 2.07 eV along a, 1.94 eV along b and 1.87 eV along c.", "Up to 9 eV, the mean ε₂, smoothed, has peaks of 17 at 2.8 eV and 16 at 4.9 eV.", "Light of 589 nm lies above the direct gap, so the index there is the real part of a complex one, which we haven't tested and which can change fast with the wavelength. The mean index rises by 0.3349 from 656 to 486 nm, for an Abbe number of 11.3, which doesn't count, since the crystal absorbs at or near those wavelengths.", "Sunlight (AM1.5G) offers 30.1 mA/cm² above the band gap of 1.47 eV, of which a film 500 nm thick on a mirror, with no reflection at its front, absorbs 16.8 by direct transitions. With only the radiative loss of a perfect absorber with that gap, a film's efficiency would be 17.9%. With so indirect a gap a real film also absorbs with a phonon's help, as silicon does, and could be far more efficient. That is as uncertain as the absorption near the edge.", "The shift exceeds the gap that it corrects, so the strength of the absorption near the edge is uncertain. Where that absorption is strong, the index is uncertain too, even at long wavelengths. In a magnet one shift for all transitions is crude, and those within an ion's own shell, which colour many such crystals, are missing. Its magnetic order, with its orbitals, has less symmetry than the given structure, and so adds to any difference between polarisations. Domains, or warmth, would average that part out.", "The remaining notes are on the crystal's structure and ground state.", "The crystal's structure is within 0.1 Å of space group Fm-3m.", "The crystal's relaxation began in space group Pmmn with 4 atoms in the primitive cell, and ended within 0.03 Å of the higher symmetry of space group Immm.", "In its magnetic order, a distortion shifts atoms by up to 0.08 Å, which is averaged out in the structure that is given.", "Calculated moments can open a gap as narrow as this crystal's in one that is really a metal, as r²SCAN's do in TaSe₂, though a real gap may also be wider."]}, "run_times": {"this_property": ["HSE06 single point with band energies (8 atoms, 108 k-points, bands at 11 k-points, spin-polarised): 17 s on 16 vCPUs (AMD EPYC).", "r²SCAN single point with independent-particle optics, 2 runs (8 atoms, 600 k-points, spin-polarised): 41 s (1 k-point for the optics, 31 empty bands) and 13 min (39 empty bands) on 4 vCPUs (AMD EPYC).", "Together these used 59 vCPU-minutes."]}}